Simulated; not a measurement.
{"formula": "AgBi2PdO6", "space_group": "R3", "property": "magnetic ground state among collinear orders", "method": {"name": "r²SCAN", "program": "dft", "known_error": "On oxides and halides that come out as metals without a U in our tests, it told rightly whether a magnet has a net moment or is an antiferromagnet in 25 of 44, and gave moments to 32 of 38 that have no magnetic order. Its competing phases and elements may have used any of our builds. Put on one zero, their energies agreed within 0.13 meV per atom in nine of ten, but about one magnetic run in fifty ended in another state."}, "notes": ["The moments are spins alone, and a site's is that within a sphere whose radius is about 0.4 of its atom's shortest bond.", "A label such as Bi1 counts that element's sites, in the structure's order.", "The values with spin–orbit coupling rest on a further run, with no atom moved and the spins started along c. All the others leave it out.", "The polarisation is averaged over about 0.1 eV.", "Without a U, r²SCAN can turn an insulating oxide or halide with moments into a metal.", "r²SCAN can give a metal moments that are too large, or that the real one lacks, and can choose the wrong order."], "caution": "Some of these results are doubtful; see the notes after them.", "structure": {"cell": {"a": 5.717, "c": 14.835}, "sites": [["Ag", "3a", 0, 0, 0], ["Bi", "3a", 0, 0, 0.2147], ["Bi", "3a", 0, 0, 0.7289], ["Pd", "3a", 0, 0, 0.5206], ["O", "9b", 0.0567, 0.3368, 0.1165], ["O", "9b", 0.056, 0.6545, 0.272]], "relaxed_in": "r²SCAN", "starting_structure": "a calculated one from the Alexandria database"}, "values": {"magnetic_order": "ferromagnetic", "kind_of_order_is_decided_in_this_method": false, "net_moment_μB_per_formula_unit": 0.95, "magnetisation_T": 0.079, "site_moments_μB": {"Ag": 0.09, "Bi1": 0.06, "Pd": 0.07, "O1": 0.09, "O2": 0.13}, "spin_polarisation_at_fermi_level_percent": 2, "with_spin_orbit": {"net_spin_moment_μB_per_formula_unit": 0.94}, "without_it_on_the_same_k_points": {"net_spin_moment_μB_per_formula_unit": 0.95}, "list_of_orders": [{"order": "parallel spins", "energy_meV_per_magnetic_atom": 0}, {"order": "no moments", "energy_meV_per_magnetic_atom": 14.2}]}, "ground_state": {"method": "r²SCAN", "program": "dft", "energy_above_hull_meV_per_atom": 85}, "notes_on_the_results": {"notes": ["By their coarse meshes of k-points, the list's energies can be several meV off.", "The magnetic order is undecided, since a rougher run with opposed spins, which are slight within the atomic spheres, ended near or below parallel spins and wasn't followed up. The values are for the lowest of the other states. The pairs that O bridges at over 140° are Ag–O–Pd at 4.31 Å (144°).", "No state is clearly lower than this one, of those found from seven collinear starts. The list's distances and energies, per Ag or Pd atom, are from rougher runs with fewer k-points, on the structure relaxed from parallel spins. With the two compared states relaxed and with the full k-points, the best other state lies 6.9 meV per Ag or Pd atom higher. One rougher run, whose opposed spins are slight within the atomic spheres, ended 1.6 meV per Ag or Pd atom below parallel spins, and isn't counted among the other states. So parallel spins may lead by less or not at all.", "The majority spin has a gap of 0.66 eV, with the Fermi level within 0.05 eV of its lower edge."]}}